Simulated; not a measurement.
{"formula": "CsBi2CuS4", "space_group": "Cmc2_1", "property": "spin–orbit splittings at the band edges", "method": {"name": "r²SCAN with spin–orbit coupling", "program": "dft", "known_error": "In our tests on 11 semiconductors with no atom heavier than tellurium, r²SCAN's split-off energies were typically 5% under the measured ones (in Carrier and Wei, arXiv:cond-mat/0403409), while its gaps are usually too narrow, and its spin splittings have had only one test against measurement (Sakano et al., arXiv:1205.3005)."}, "notes": ["The bands, and so the gap, were made self-consistent with spin–orbit coupling, with no atom moved.", "Coordinates of k are in the reciprocal axes of the conventional cell.", "The remaining notes are on the crystal's structure and ground state.", "The ground state's two gaps alone don't show whether spin–orbit coupling has inverted the bands.", "r²SCAN+rVV10 puts Cu's and Ag's filled d levels too high, so such a compound's gap is typically 0.6 to 1.1 eV too narrow, and can close.", "With spin–orbit coupling a gap in r²SCAN+rVV10 is usually too narrow, unless the bands are inverted, so it needn't be nearer the real one than the gap without."], "caution": "Some of these results are doubtful; see the notes after them.", "structure": {"cell": {"a": 4.054, "b": 14.155, "c": 14.423}, "sites": [["Cs", "4a", 0, 0.1038, 0], ["Bi", "4a", 0, 0.3591, 0.1984], ["Bi", "4a", 0, 0.3718, 0.8102], ["Cu", "4a", 0, 0.1603, 0.5063], ["S", "4a", 0, 0.0033, 0.7575], ["S", "4a", 0, 0.2568, 0.6395], ["S", "4a", 0, 0.258, 0.3571], ["S", "4a", 0, 0.4099, 0.9932]], "relaxed_in": "r²SCAN+rVV10", "starting_structure": "a measured one from the Crystallography Open Database"}, "values": {"r²SCAN_gap_without_the_coupling_eV": 0.71, "r²SCAN_gap_with_the_coupling_eV": 0.26, "valence_top_at": "near k = (0.03, 1, 0.5)", "conduction_bottom_at": "near k = (0, 0.96, 0)", "valence_spin_splitting_meV": 0, "conduction_spin_splitting_meV": 28, "conduction_spin_splitting_coefficient_α_eV_Å": 0.77}, "ground_state": {"method": "r²SCAN+rVV10", "program": "dft", "energy_above_hull_meV_per_atom": 3, "magnetic_order": "none"}, "notes_on_the_results": {"notes": ["In so narrow a gap the coupling may have inverted the bands, which this calculation doesn't check.", "r²SCAN's gap with the coupling, 0.26 eV, is well under HSE06's with spin–orbit coupling, 0.63, which can make the spin splittings many times too large.", "Without the coupling, neither edge is a threefold level that lies clear of the other bands, so no split-off energy is given.", "Spins at the valence edge: the band's two branches lie within 1 meV of each other. The edge lies 0.043 Å⁻¹ from the zone-boundary point k = (0, 1, 0.5), where time reversal makes them meet, and 9.6 meV higher than the band there. That is more than the splitting, so the edge has been moved by something else, and no linear coefficient describes it.", "Spins at the conduction edge: the band's two branches lie 28 meV apart. The edge lies 0.018 Å⁻¹ from the zone-boundary point k = (0, 1, 0), where time reversal makes them meet, and 9.1 meV lower than the band there. Near that point they part by 2αk, with a linear coefficient α of 0.77 eV Å along [0 1 0], 0.72 along [1 0 0], and next to nothing at right angles to both. The spins keep mostly to one axis, along [1 0 0]. Their component along it makes up 99% of their squared length, with each direction of k weighted by its splitting squared. But the spin–orbit field that splits the branches keeps less to one axis than the spins do, since they follow it more fully along some axes than along others. The field's share, which is the largest α² over the sum of α² along α's three principal axes, is 53%, and counts as the overall share. Rashba's pattern makes up 41% of the spins' squared length, with the same weights."]}, "run_times": {"this_property": ["r²SCAN single point, 2 runs (16 atoms): 15 s (24 k-points) and 31 s (96 k-points) on 4 vCPUs (AMD EPYC).", "r²SCAN single point with band energies (16 atoms, 80 k-points, bands at 84 k-points): 25 s on 16 vCPUs (AMD EPYC).", "r²SCAN single point with band energies, 2 runs (16 atoms, 80 k-points): 33 s (bands at 13 k-points) and 37 s (bands at 14 k-points) on 4 vCPUs (AMD EPYC).", "r²SCAN+SOC single point with band energies (16 atoms, 48 k-points, with a search for the band edges over many further k-points): 96 s on 16 vCPUs (AMD EPYC).", "Together these used 40 vCPU-minutes."]}}